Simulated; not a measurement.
{"material": "amorphous Al₂O₃", "defect": "interstitial Fe", "method": "These results are calculated by density functional theory, in the hybrid HSE06 unless a key names another functional. The film is modelled by 6 periodic cells, with no surface, which were chosen from 8 for a low energy and a wide gap. First the learned potential PET-MAD-S 1.6 quenched them from the melt at about 60 K/ps, with springs to keep hot anions from pairing. r²SCAN then aged each by keeping whichever of over 100 local disturbances lowered it, and r²SCAN+rVV10 relaxed it to zero stress. Plain r²SCAN then relaxed its atoms once more. Each site is a random hollow of a cell. The film only relaxes about the defect, and isn't melted or annealed with it, so an impurity that was there during growth may be bonded otherwise. The search can move the defect by a bond or more, and to another place at each charge. Our plane-wave PAW DFT code relaxed each charge at fixed volume and spin, first in r²SCAN (500 eV) from distorted starts and from the neighbouring charges' structures, and then in HSE06 (450 eV) from the best of those, at the k-point (¼, ¼, ¼), with Γ too for the band edges. Spin–orbit coupling and zero-point motion are left out. Charged cells have Kumagai and Oba's correction, and vertical levels that of Gake et al., both in our own code, with the film's dielectric constants from perturbation theory in r²SCAN, at Γ in one to three of its cells.", "known_error": "In our tests, mostly on vacancies, H and main-group guests in oxides and nitrides, a site's thermodynamic level in HSE06 moved by 0.05 eV in VASP at the same structures (root mean square), by 0.2 in a cell four times as large, and by 0.2 with 60% more starts, which moved a mean of six sites by 0.1. Most hardly moved, and a few by 1 eV or more. Those starts moved HSE06's vertical levels by 0.4 eV, and formation energies in both HSE06 and r²SCAN by 0.2, apart from two sites in Si₃N₄. Where we compared them, HSE06's gaps of such cells lay from about 1.5 eV under measured ones (SiO₂ and AlN) to about 1 over (Nb₂O₅), so whether a level near an edge is in a real film's gap isn't settled.", "check_against_measurements": "In HSE06, eleven vertical levels in amorphous oxides were 0.9 eV from measured absorption, photoemission and detrapping energies (root mean square), which misses our bar of 0.6, though an absorption also has the attraction that these leave out. The error in a change was 1.2 eV, against 2.1 for predicting none. HSE06's thermodynamic levels in two silicate glasses failed against redox potentials in melts: under 80% of pairs were in order, and changes were worse than predicting none. A melt compensates each charge and these cells don't, and the errors follow the defect's charge, by about 1 eV for each unit.", "definitions": "A level is the Fermi level at which two relaxed charges are equal in energy, whatever barrier lies between them. A vertical level keeps the atoms of its first charge, and has no attraction between electron and hole. Each method's edges are its own highest filled and lowest empty levels of the same cell with nothing added. They can be tail states, and they and the film's own traps can lie on the miscoordinated atoms that a fast quench leaves. U is the level at which a charge gains an electron less that at which it loses one. It is given only at sites where every carrier is on or beside the defect, and the spin on the Fe changes in both steps with no bond between anions made or broken, so its mean needn't be the difference of the mean levels. A carrier counts as spread if under about half of it lies in a sphere of 15 atoms' volume. So small a cell can't hold a shallow, hydrogen-like state. A state with no unpaired electron is spin-restricted. Each method has its own state of each charge, which is the lowest that it found, except that one with a spread carrier has to be 0.7 eV lower to count, and one with a carrier trapped elsewhere 0.5 eV. Charges that weren't tried can be lower, as the film itself can trap further carriers. A bond is any contact within 0.45 Å of the covalent radii's sum that no third atom bridges at over 80°. Formation energies have the Fermi level at the method's own valence edge, and exchange atoms with bcc Fe. They leave out what the glass itself gained, where undoing the defect shows a gain. If the Fe held all the change, its formal valence would be the charge. An atom's spin or share is that in its Voronoi cell.", "charges_tried": ["+3", "+2", "+1", "0"], "charges_left_out_as_too_large_for_the_cell": ["+4"], "site": "5 of 6", "place_angstrom": [9.84, 0.96, 5.7], "the_host_cells_atoms_by_number_of_bonds_in_r2scan": {"Al": {"4": 24, "5": 18, "6": 2}, "O": {"2": 4, "3": 58, "4": 4}}, "structure_before_relaxing_made_from_the_r2scan_host": {"lattice_angstrom": [[10.76, 0.053, -0.124], [0.053, 10.451, 0.085], [-0.123, 0.085, 10.452]], "positions_angstrom": {"Al1": [5.57, 2.21, 2.63], "Al2": [6.56, 7.58, 10.44], "Al3": [8.26, 2.24, 7.97], "Al4": [1.29, 0.27, 4.81], "Al5": [3.82, 8.8, 1.04], "Al6": [1.55, 2.89, 6.32], "Al7": [9.18, 9.46, 0.87], "Al8": [4.74, 8.93, 8.48], "Al9": [1.46, 7.59, 5.53], "Al10": [5.71, 5.03, 8.74], "Al11": [4.79, 2.95, 6.31], "Al12": [0.52, 2.79, 3.82], "Al13": [7.01, 4.79, 1.19], "Al14": [9.42, 7.19, 7.05], "Al15": [5.37, 8.27, 4.06], "Al16": [2.75, 3.85, 2.06], "Al17": [10.48, 10.25, 8.64], "Al18": [10.44, 5.08, 5.86], "Al19": [2.83, 6.94, 2.74], "Al20": [4.54, 10.47, 5.92], "Al21": [7.46, 10.22, 8.78], "Al22": [10.41, 4.63, 1.31], "Al23": [8.62, 9.51, 6.16], "Al24": [3.4, 6.16, 10.21], "Al25": [3.14, 4.82, 4.74], "Al26": [3.12, 3.59, 9.37], "Al27": [5.78, 2.25, 10.0], "Al28": [2.93, 1.21, 8.31], "Al29": [8.92, 5.18, 9.27], "Al30": [6.13, 7.31, 6.44], "Al31": [8.54, 0.95, 3.16], "Al32": [6.01, 5.14, 3.85], "Al33": [3.06, 6.56, 7.48], "Al34": [6.32, 10.14, 1.97], "Al35": [1.05, 0.19, 1.58], "Al36": [1.97, 8.87, 8.66], "Al37": [7.49, 4.44, 6.65], "Al38": [0.41, 7.01, 9.93], "Al39": [7.26, 1.35, 5.45], "Al40": [3.32, 0.72, 3.01], "Al41": [8.61, 3.69, 3.66], "Al42": [7.81, 7.52, 2.64], "Al43": [0.09, 2.44, 9.64], "Al44": [0.0, 8.19, 3.4], "O45": [5.49, 1.46, 5.67], "O46": [1.37, 1.04, 3.14], "O47": [6.76, 8.82, 3.2], "O48": [6.01, 1.39, 1.1], "O49": [0.59, 1.65, 5.54], "O50": [2.71, 6.13, 5.79], "O51": [1.42, 7.17, 3.69], "O52": [3.29, 5.27, 3.04], "O53": [8.05, 2.66, 6.27], "O54": [7.42, 4.56, 4.71], "O55": [8.45, 0.11, 4.7], "O56": [7.04, 1.45, 9.08], "O57": [8.14, 3.91, 8.41], "O58": [0.55, 8.76, 9.71], "O59": [2.18, 8.19, 7.05], "O60": [5.66, 6.67, 4.78], "O61": [8.12, 8.06, 0.96], "O62": [2.06, 6.72, 9.09], "O63": [5.58, 8.93, 0.88], "O64": [3.78, 5.03, 8.49], "O65": [10.69, 9.37, 1.88], "O66": [9.83, 6.63, 8.74], "O67": [9.94, 9.14, 7.24], "O68": [5.09, 0.41, 3.1], "O69": [5.96, 3.98, 10.24], "O70": [1.73, 2.61, 9.02], "O71": [7.2, 2.04, 3.66], "O72": [0.63, 9.15, 4.82], "O73": [3.06, 0.19, 4.79], "O74": [4.6, 7.49, 7.51], "O75": [3.69, 2.42, 2.53], "O76": [8.96, 9.92, 9.63], "O77": [0.31, 1.04, 0.32], "O78": [3.44, 9.02, 9.66], "O79": [9.87, 1.58, 8.32], "O80": [6.56, 5.89, 7.41], "O81": [1.49, 0.12, 8.21], "O82": [6.68, 6.2, 2.35], "O83": [2.82, 10.17, 1.64], "O84": [3.09, 4.43, 0.42], "O85": [3.17, 2.38, 6.88], "O86": [5.46, 9.03, 5.64], "O87": [3.96, 8.22, 3.06], "O88": [7.87, 7.94, 6.38], "O89": [8.11, 0.08, 1.75], "O90": [8.69, 4.37, 1.95], "O91": [10.12, 4.03, 10.1], "O92": [0.2, 6.18, 1.0], "O93": [7.58, 5.92, 10.23], "O94": [5.14, 6.53, 10.01], "O95": [4.21, 10.43, 7.67], "O96": [2.98, 7.2, 1.03], "O97": [8.94, 5.47, 6.64], "O98": [10.19, 4.22, 4.36], "O99": [4.72, 4.14, 5.0], "O100": [0.75, 4.2, 7.04], "O101": [7.59, 0.22, 7.0], "O102": [0.03, 6.78, 6.06], "O103": [9.26, 7.51, 3.5], "O104": [5.93, 3.94, 2.46], "O105": [5.82, 3.59, 7.51], "O106": [4.11, 2.1, 9.4], "O107": [0.99, 3.67, 2.22], "O108": [6.44, 8.82, 8.99], "O109": [2.01, 3.51, 4.68], "O110": [9.7, 2.19, 3.15], "Fe111": [9.84, 0.96, 5.7]}}, "gap_in_hse06_ev": 5.31, "gap_in_r2scan_ev": 4.22, "levels": [{"charges": "+3/+2", "above_valence_edge_in_hse06_ev": 1.28, "below_conduction_edge_in_hse06_ev": 4.04, "above_valence_edge_in_r2scan_ev": 0.71}, {"charges": "+2/+1", "above_valence_edge_in_hse06_ev": 3.92, "below_conduction_edge_in_hse06_ev": 1.39, "above_valence_edge_in_r2scan_ev": 2.8}, {"charges": "+1/0", "above_valence_edge_in_hse06_ev": 4.75, "below_conduction_edge_in_hse06_ev": 0.56, "above_valence_edge_in_r2scan_ev": 3.58}], "vertical_levels": [{"from_charge": "+3", "to_charge": "+2", "above_valence_edge_in_hse06_ev": 2.58, "below_conduction_edge_in_hse06_ev": 2.73}, {"from_charge": "+2", "to_charge": "+3", "above_valence_edge_in_hse06_ev": -0.14, "below_conduction_edge_in_hse06_ev": 5.45, "notes_on_hse06": ["Here it lies within the valence band."]}, {"from_charge": "+2", "to_charge": "+1", "above_valence_edge_in_hse06_ev": 5.22, "below_conduction_edge_in_hse06_ev": 0.09}, {"from_charge": "+1", "to_charge": "+2", "above_valence_edge_in_hse06_ev": 1.99, "below_conduction_edge_in_hse06_ev": 3.32}, {"from_charge": "0", "to_charge": "+1", "above_valence_edge_in_hse06_ev": 2.81, "below_conduction_edge_in_hse06_ev": 2.5}], "u_by_charge_in_hse06_ev": {"+2": 2.64, "+1": 0.83}, "states_in_hse06": [{"charge": "+3", "unpaired_electrons": 5, "carriers": "on or beside the defect", "lowest_of_the_charges_tried_at_fermi_levels": "below 1.28 eV", "formation_energy_in_r2scan_ev": -2.68, "correction_included_in_hse06_ev": 2.66, "bonds_of_the_added_Fe": "O at 1.84, O at 1.85, O at 1.90, O at 1.96, O at 2.40 Å", "atoms_with_most_spin": [{"atom": "Fe111", "spin": 4.22}, {"atom": "O79", "spin": 0.2, "from_the_added_atom_angstrom": 1.8, "bonds": "Al at 1.83, Fe at 1.85, Al at 1.90 Å"}, {"atom": "O53", "spin": 0.17, "from_the_added_atom_angstrom": 1.8, "bonds": "Al at 1.78, Fe at 1.84, Al at 1.91, Al at 2.29 Å"}, {"atom": "O100", "spin": 0.17, "from_the_added_atom_angstrom": 1.9, "bonds": "Al at 1.76, Al at 1.81, Fe at 1.90 Å"}], "other_minima": [{"uncorrected_energy_over_this_in_hse06_ev": 0.19, "unpaired_electrons": 5}], "unpaired_electrons_tried_in_either_method": [1, 3, 5], "starts": {"HSE06": 3, "r²SCAN": 14}, "largest_force_ev_per_angstrom": 0.015, "relaxed_positions_of_atoms_that_moved_over_0.15_angstrom": {"Al2": [6.41, 7.81, 10.56], "Al3": [7.53, 2.3, 7.8], "Al6": [1.71, 2.97, 6.31], "Al10": [5.86, 5.31, 9.02], "Al12": [0.54, 2.86, 3.65], "Al18": [10.35, 5.25, 5.6], "Al27": [5.65, 2.21, 10.12], "Al29": [8.95, 5.06, 9.17], "Al37": [7.48, 4.57, 6.52], "Al39": [7.21, 1.27, 5.27], "O49": [0.64, 1.61, 5.83], "O53": [8.27, 2.47, 6.05], "O56": [6.91, 1.44, 9.2], "O57": [8.43, 3.8, 8.06], "O64": [3.93, 5.05, 8.49], "O70": [1.7, 2.74, 8.84], "O88": [7.81, 7.98, 6.52], "O93": [7.51, 5.71, 10.03], "O94": [5.14, 6.6, 10.15], "O97": [8.88, 5.61, 6.4], "O98": [10.17, 4.24, 4.2], "O100": [0.38, 4.0, 6.83], "O101": [7.52, 0.34, 7.08], "O105": [6.17, 3.3, 7.24], "Fe111": [9.98, 2.54, 6.73]}}, {"charge": "+2", "unpaired_electrons": 4, "carriers": "on or beside the defect", "lowest_of_the_charges_tried_at_fermi_levels": "above 1.28 eV and below 3.92 eV", "formation_energy_in_r2scan_ev": -1.97, "correction_included_in_hse06_ev": 1.33, "bonds_of_the_added_Fe": "O at 1.92, O at 1.98, O at 2.01, O at 2.02 Å", "atoms_with_most_spin": [{"atom": "Fe111", "spin": 3.65}], "unpaired_electrons_tried_in_either_method": [0, 2, 4], "starts": {"HSE06": 2, "r²SCAN": 16}, "largest_force_ev_per_angstrom": 0.032, "relaxed_positions_of_atoms_that_moved_over_0.15_angstrom": {"Al3": [7.64, 2.35, 7.94], "Al6": [1.75, 2.97, 6.2], "Al10": [5.82, 5.24, 8.96], "Al18": [10.41, 5.2, 5.69], "Al27": [5.66, 2.22, 10.12], "O53": [8.14, 2.58, 6.18], "O56": [6.91, 1.39, 9.22], "O57": [8.31, 3.93, 8.23], "O93": [7.47, 5.85, 10.09], "O97": [8.92, 5.57, 6.47], "O100": [0.55, 4.03, 6.85], "O105": [6.11, 3.29, 7.43], "Fe111": [10.01, 2.56, 6.61]}}, {"charge": "+1", "unpaired_electrons": 3, "carriers": "on or beside the defect", "lowest_of_the_charges_tried_at_fermi_levels": "above 3.92 eV and below 4.75 eV", "formation_energy_in_r2scan_ev": 0.82, "correction_included_in_hse06_ev": 0.48, "bonds_of_the_added_Fe": "O at 1.86, O at 1.99, O at 2.08 Å", "atoms_with_most_spin": [{"atom": "Fe111", "spin": 2.96}], "other_minima": [{"uncorrected_energy_over_this_in_hse06_ev": 0.1, "unpaired_electrons": 3}], "unpaired_electrons_tried_in_either_method": [1, 3, 5], "starts": {"HSE06": 4, "r²SCAN": 16}, "largest_force_ev_per_angstrom": 0.033, "relaxed_positions_of_atoms_that_moved_over_0.15_angstrom": {"Al3": [7.95, 2.35, 8.13], "Al6": [1.65, 3.0, 6.28], "O49": [0.74, 1.67, 5.45], "O56": [6.9, 1.39, 9.16], "O79": [9.66, 1.65, 8.39], "O100": [0.9, 4.35, 6.95], "Fe111": [10.01, 1.86, 6.44]}}, {"charge": "0", "unpaired_electrons": 2, "carriers": "on or beside the defect", "lowest_of_the_charges_tried_at_fermi_levels": "above 4.75 eV", "formation_energy_in_r2scan_ev": 4.4, "bonds_of_the_added_Fe": "O at 2.02, O at 2.18, O at 2.27, Al at 2.89 Å", "atoms_with_most_spin": [{"atom": "Fe111", "spin": 2.57}, {"atom": "Al12", "spin": -0.17, "from_the_added_atom_angstrom": 2.9, "bonds": "O at 1.82, O at 1.85, O at 1.89, O at 1.90, O at 2.02, Fe at 2.89 Å"}, {"atom": "Al4", "spin": -0.14, "from_the_added_atom_angstrom": 2.6, "bonds": "O at 1.76, O at 1.80, O at 1.80, O at 1.89 Å"}], "other_minima": [{"uncorrected_energy_over_this_in_hse06_ev": 0.65, "unpaired_electrons": 4, "carriers": "some away from the defect"}], "unpaired_electrons_tried_in_either_method": [0, 2, 4], "starts": {"HSE06": 3, "r²SCAN": 19}, "largest_force_ev_per_angstrom": 0.015, "relaxed_positions_of_atoms_that_moved_over_0.15_angstrom": {"Al4": [1.32, 0.37, 4.93], "Al6": [1.69, 3.0, 6.36], "Al17": [10.48, 10.17, 8.77], "Al18": [10.42, 5.15, 5.71], "Al26": [3.16, 3.56, 9.16], "Al28": [2.7, 1.2, 8.14], "Al36": [1.94, 8.76, 8.79], "O49": [1.47, 1.25, 6.49], "O53": [8.26, 2.57, 6.23], "O57": [8.25, 3.97, 8.32], "O58": [0.46, 8.62, 9.79], "O81": [1.45, 0.01, 8.61], "O85": [3.32, 2.84, 7.07], "O95": [4.07, 10.47, 7.57], "O97": [8.92, 5.55, 6.45], "O98": [10.18, 4.32, 4.18], "O100": [0.59, 4.15, 6.93], "O105": [6.03, 3.63, 7.42], "O110": [9.65, 2.24, 3.01], "Fe111": [10.28, 1.76, 6.1]}}]}